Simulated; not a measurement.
{"formula": "C28H22Cl2N4O8Re2", "space_group": "P-1", "property": "relaxed structure and formation energy", "method": {"name": "r²SCAN+rVV10", "program": "dft", "known_error": "On molecular and organic crystals with hydrogen in our tests, none with a Hubbard U, it put 14 formation energies 0.1 eV per atom below their measured enthalpies, and made volumes 5% too small, on average. Its competing phases and elements may have used any of our builds. Put on one zero, their energies agreed within 0.13 meV per atom in nine of ten, but about one magnetic run in fifty ended in another state."}, "notes": ["The values with spin–orbit coupling rest on a further run, with no atom moved. All the others leave it out.", "The hull is built from a list of measured and predicted phases of these elements, in the same method. Most of those were relaxed by a learned potential and then loosely by DFT, which in a few left the potential's cell as it was.", "In our tests the cohesive energies of 22 transition metals missed by 0.4 eV per atom on average, and a compound carries its elements' errors in proportion.", "The formation energy leaves out zero-point energy, which matters with so much hydrogen.", "The cohesive energy is relative to free atoms, and not to free molecules.", "An organic compound can lie far above the hull and still keep, since its bonds change only over high barriers.", "The groups are judged by their atoms' distances, and leave out bonds to metals.", "A label such as N1 counts that element's sites, in the structure's order.", "The formation energy is relative to N₂ molecules, H₂ molecules, hcp Re, graphite, O₂ molecules and Cl₂ molecules.", "Our list of phases has no other structure of this formula, so none was compared.", "In a crystal of molecules, the gap in r²SCAN+rVV10 was typically 35 to 45% narrower than by G₀W₀ in our tests."], "structure": {"cell": {"a": 7.852, "b": 8.017, "c": 12.156, "alpha": 76.85, "beta": 78.39, "gamma": 89.33}, "sites": [["N", "2i", 0.0392, 0.0069, 0.2395], ["N", "2i", 0.205, 0.1201, 0.5771], ["H", "2i", 0.119, 0.374, 0.1073], ["H", "2i", 0.1584, 0.0975, 0.0638], ["H", "2i", 0.1592, 0.7303, 0.5237], ["H", "2i", 0.304, 0.0404, 0.1589], ["H", "2i", 0.294, 0.333, 0.182], ["H", "2i", 0.301, 0.6302, 0.8724], ["H", "2i", 0.3617, 0.3236, 0.4736], ["H", "2i", 0.3799, 0.8666, 0.3447], ["H", "2i", 0.3848, 0.7872, 0.0067], ["H", "2i", 0.4172, 0.3406, 0.8654], ["H", "2i", 0.4798, 0.1683, 0.3211], ["Re", "2i", 0.1056, 0.2331, 0.7254], ["C", "2i", 0.0193, 0.8934, 0.6931], ["C", "2i", 0.023, 0.2952, 0.8687], ["C", "2i", 0.0632, 0.632, 0.3417], ["C", "2i", 0.1503, 0.956, 0.5894], ["C", "2i", 0.1723, 0.2826, 0.1711], ["C", "2i", 0.1804, 0.1008, 0.149], ["C", "2i", 0.2081, 0.8607, 0.5085], ["C", "2i", 0.2655, 0.4253, 0.6785], ["C", "2i", 0.3203, 0.1926, 0.4816], ["C", "2i", 0.3285, 0.9369, 0.4098], ["C", "2i", 0.3845, 0.1053, 0.3963], ["C", "2i", 0.3885, 0.5728, 0.9279], ["C", "2i", 0.435, 0.6612, 0.0042], ["C", "2i", 0.4534, 0.4115, 0.9237], ["O", "2i", 0.0215, 0.671, 0.0427], ["O", "2i", 0.0478, 0.2639, 0.2821], ["O", "2i", 0.1679, 0.5495, 0.3817], ["O", "2i", 0.3657, 0.5399, 0.6484], ["Cl", "2i", 0.3171, 0.0431, 0.8173]], "relaxed_in": "r²SCAN+rVV10", "before_relaxation": {"source": "a measured one from the Crystallography Open Database", "space_group": "P-1", "cell": {"a": 7.862, "b": 8.139, "c": 12.481, "alpha": 76.8, "beta": 78.38, "gamma": 88.62}, "sites": [["N", "2i", 0.0317, 0.0012, 0.2393], ["N", "2i", 0.2059, 0.119, 0.5786], ["H", "2i", 0.1239, 0.3533, 0.1086], ["H", "2i", 0.1418, 0.0939, 0.0726], ["H", "2i", 0.1589, 0.7501, 0.5256], ["H", "2i", 0.2836, 0.0405, 0.1507], ["H", "2i", 0.2836, 0.3078, 0.1725], ["H", "2i", 0.3203, 0.6212, 0.8767], ["H", "2i", 0.3577, 0.3011, 0.4722], ["H", "2i", 0.3598, 0.8733, 0.36], ["H", "2i", 0.3878, 0.768, 0.0033], ["H", "2i", 0.4324, 0.3536, 0.8726], ["H", "2i", 0.4562, 0.152, 0.3339], ["Re", "2i", 0.1143, 0.2342, 0.7225], ["C", "2i", 0.0216, 0.8997, 0.6964], ["C", "2i", 0.033, 0.3034, 0.8606], ["C", "2i", 0.0583, 0.631, 0.3435], ["C", "2i", 0.1497, 0.9578, 0.5921], ["C", "2i", 0.1663, 0.2712, 0.1686], ["C", "2i", 0.1691, 0.0923, 0.1469], ["C", "2i", 0.2019, 0.8623, 0.5134], ["C", "2i", 0.2729, 0.4235, 0.6742], ["C", "2i", 0.3176, 0.1881, 0.4834], ["C", "2i", 0.3196, 0.9355, 0.4156], ["C", "2i", 0.3769, 0.0997, 0.4005], ["C", "2i", 0.3934, 0.572, 0.9268], ["C", "2i", 0.4333, 0.6591, 0.002], ["C", "2i", 0.4598, 0.413, 0.9244], ["O", "2i", 0.0117, 0.6573, 0.0558], ["O", "2i", 0.0457, 0.2561, 0.2777], ["O", "2i", 0.1604, 0.5498, 0.3818], ["O", "2i", 0.3701, 0.5371, 0.6444], ["Cl", "2i", 0.3278, 0.0483, 0.8102]]}}, "values": {"formation_energy_eV_per_atom": -0.296, "energy_above_hull_meV_per_atom": 229, "cohesive_energy_eV_per_atom": 5.26, "band_gap_eV": 2.28, "gap_is_direct": false, "least_direct_gap_eV": 2.3, "density_g_per_cm3": 2.24, "volume_Å3_per_atom": 11.05, "magnetic_order": "none", "formation_energy_with_spin_orbit_eV_per_atom": -0.293, "band_gap_with_spin_orbit_eV": 2.21, "least_direct_gap_with_spin_orbit_eV": 2.23, "covalent_groups_of_non_metals_per_formula_unit": {"C8H8N2O": 2, "C6H6": 1, "CO": 6}, "dimensions_of_bonding": 0, "is_polar": false, "nearest_neighbours_Å": {"H–C": 1.08, "C–O": 1.15, "N–C": 1.29, "Re–C": 1.9, "Re–Cl": 2.5}, "neighbours": {"N1": "2 C at 1.29 and 1.47 Å (108° apart) and 1 Re at 2.16 Å", "N2": "2 C at 1.34 and 1.35 Å (118° apart) and 1 Re at 2.20 Å", "H1, H2, H3, H4, H5, H6, H7, H8, H9, H10 and H11": "1 C at 1.08 to 1.10 Å", "Re": "3 C (1 at 1.90 and 2 at 1.91 Å), 2 N at 2.16 and 2.20 Å and 1 Cl at 2.50 Å [ReC₃N₂Cl octahedron, uneven bonds, angles 75 to 99°]", "C1": "1 N at 1.29 Å, 1 O at 1.32 Å and 1 C at 1.45 Å", "C2, C3 and C8": "1 O at 1.15 to 1.16 Å and 1 Re at 1.90 to 1.91 Å (O–C–Re 177 to 179°)", "C4": "1 N at 1.35 Å and 2 C at 1.38 and 1.45 Å", "C5": "2 H at 1.09 Å (110° apart), 1 O at 1.48 Å and 1 C at 1.54 Å (O–C–C 104°)", "C6": "2 H at 1.09 and 1.10 Å (108° apart), 1 N at 1.47 Å and 1 C at 1.54 Å (N–C–C 103°)", "C7, C10, C11, C12, C13 and C14": "1 H at 1.08 Å and 2 C at 1.38 to 1.39 Å (C–C–C 118 to 120°)", "C9": "1 H at 1.08 Å, 1 N at 1.34 Å and 1 C at 1.39 Å (N–C–C 122°)", "O1, O3 and O4": "1 C at 1.15 to 1.16 Å", "O2": "2 C at 1.32 and 1.48 Å (106° apart)", "Cl": "1 Re at 2.50 Å"}, "lowest_mixture_of_other_formulas": [{"formula": "C", "share_of_atoms": 0.402}, {"formula": "(NH4)2CO3·H2O", "space_group": "Pnma", "share_of_atoms": 0.258, "formation_energy_eV_per_atom": -0.855, "structure_is_from": "OQMD"}, {"formula": "NH4Cl", "space_group": "P-43m", "share_of_atoms": 0.182, "formation_energy_eV_per_atom": -0.706, "structure_is_from": "the Materials Project"}, {"formula": "H2O", "space_group": "R-3", "share_of_atoms": 0.091, "formation_energy_eV_per_atom": -1.067, "structure_is_from": "the Materials Project"}, {"formula": "ReO2", "space_group": "Pbcn", "share_of_atoms": 0.045, "formation_energy_eV_per_atom": -1.69, "structure_is_from": "the Materials Project"}, {"formula": "Re2C", "space_group": "P6_3/mmc", "share_of_atoms": 0.023, "formation_energy_eV_per_atom": -0.104, "structure_is_from": "the Materials Project"}], "energy_above_that_mixture_meV_per_atom": 229}, "measured": ["Measured at 125 K: a = 7.862 Å, b = 8.139 Å, c = 12.481 Å, α = 76.80°, β = 78.38° and γ = 88.62° (Nganga et al., Inorganic chemistry, 2017; COD 4345573). The relaxed volume is 4.2% smaller. In the measured cell, the relaxed fractional coordinates put every atom but H within 0.18 Å of its measured place, and every H within 0.28 Å. A measured place of H is often rough, above all where it was found with X-rays, which hardly see H and put it too near the atom that it is bonded to. One C atom's nearest O in the measured crystal lies at 1.14 Å, and in the relaxed one those two lie 1.16 Å apart. Either the calculation or the measurement may be at fault, since published coordinates are often much less sure than the cell."], "notes_on_the_results": {"notes": ["DFT reaches this structure both by itself and after a learned potential has taken the relaxation's first steps. No distortion of lower symmetry was looked for, except any that an order of spins or orbitals brings, so the crystal may be unstable against one.", "The strongest bonds, judged by their lengths, form separate ReC₁₁O₄N₂H₈Cl and C₆H₆ groups, and the shortest contact between those is H–O at 2.41 Å. That joins two of one kind of part, and not parts of different kinds. Between atoms other than H it is O–O at 3.06 Å.", "No moments survive from a start with parallel spins.", "The band gap is indirect, from Γ to the zone-boundary point k = (0.5, 0, 0). The least direct gap lies at a point near k = (0.37, 0.13, −0.05). Here k is in the reciprocal axes of the conventional cell."]}, "run_times": {"relaxation_and_ground_state": ["The learned potential PET-MAD, first guess at the structure, which DFT may not use (66 atoms): 39 s on 4 vCPUs (Intel Xeon).", "r²SCAN+rVV10 single point, 3 runs (66 atoms): from 8 s (12 k-points) to 25 s (18 k-points, spin-polarised) on 16 vCPUs, summing to 55 s.", "r²SCAN+rVV10 relaxation, 4 runs (66 atoms): from 25 s (12 k-points, 10 steps) to 85 s (72 k-points, 2 steps) on 16 vCPUs, summing to 3.1 min.", "r²SCAN+rVV10 single point with band energies, 2 runs (66 atoms, 18 k-points): 19 s (bands at 37 k-points) and 32 s (bands at 66 k-points) on 16 vCPUs (AMD EPYC).", "r²SCAN+rVV10+SOC single point with band energies (66 atoms, 12 k-points, bands at 14 k-points): 70 s on 16 vCPUs (Intel Xeon).", "Together these used 99 vCPU-minutes."]}}